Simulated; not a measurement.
{"formula": "La2YInO6", "space_group": "P2_1/c", "property": "spin–orbit splittings at the band edges", "method": {"name": "r²SCAN with spin–orbit coupling", "program": "dft", "known_error": "In our tests on 11 semiconductors with no atom heavier than tellurium, r²SCAN's split-off energies were typically 5% under the measured ones (in Carrier and Wei, arXiv:cond-mat/0403409), while its gaps are usually too narrow, and its spin splittings have had only one test against measurement (Sakano et al., arXiv:1205.3005)."}, "notes": ["The bands, and so the gap, were made self-consistent with spin–orbit coupling, with no atom moved.", "The crystal has an inversion, which with time reversal keeps every level twofold, so no band's spins are split.", "Coordinates of k are in the reciprocal axes of the conventional cell.", "The remaining notes are on the crystal's structure and ground state.", "The gap in r²SCAN is typically 20 to 30% too narrow, by our tests."], "values": {"r²SCAN_gap_without_the_coupling_eV": 4.71, "r²SCAN_gap_with_the_coupling_eV": 4.71, "valence_top_at": "zone-boundary point k = (0.5, 0, 0)", "conduction_bottom_at": "Γ", "valence_spin_splitting_meV": 0, "valence_spin_splitting_coefficient_α_eV_Å": 0, "conduction_spin_splitting_meV": 0, "conduction_spin_splitting_coefficient_α_eV_Å": 0}, "structure": {"cell": {"a": 5.806, "b": 6.017, "c": 10.169, "beta": 124.36}, "sites": [["La", "4e", 0.2668, 0.0516, 0.7508], ["Y", "2a", 0, 0, 0], ["In", "2d", 0.5, 0, 0.5], ["O", "4e", 0.1321, 0.0521, 0.254], ["O", "4e", 0.2645, 0.6943, 0.0646], ["O", "4e", 0.3742, 0.1995, 0.0643]], "relaxed_in": "r²SCAN", "starting_structure": "a calculated one from the Alexandria database"}, "ground_state": {"method": "r²SCAN", "program": "dft", "energy_above_hull_meV_per_atom": 13, "magnetic_order": "none"}, "notes_on_the_results": {"notes": ["Without the coupling, neither edge is a threefold level that lies clear of the other bands, so no split-off energy is given."]}, "run_times": {"this_property": ["r²SCAN+SOC single point with band energies (20 atoms, 36 k-points, with a search for the band edges over many further k-points): 18 s on 16 vCPUs (AMD EPYC)."]}}